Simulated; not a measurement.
{"formula": "Sr3LaMn2Ti2O12", "space_group": "R-3m", "property": "magnetic ordering temperature, exchange couplings and magnons", "method": {"name": "r²SCAN+U (U = 1.7 eV on Mn and 1.4 eV on Ti) fit to collinear orders' energies, with a classical Monte Carlo", "program": "The DFT code and UppASD 6.0.2", "known_error": "On oxides and fluorides with a U it was mostly too low, and came within a quarter of the measured ordering temperature for 7 of 9 in our first test but only 1 of 11 in a second, where it gave 0.1 to 2 times the measured one, and it was far too high for a ferromagnetic iodide."}, "notes": ["Those differ slightly, which adds to the error of any difference between the runs, and can by itself fail a check.", "These values belong to the calculated collinear order, which may well not be the real one, and another order would have others.", "The couplings are from the energies of collinear orders, with the relaxed crystal held. 11 runs were made, in cells of up to 40 atoms. The k-meshes have 24 to 49 points. The order's distortion, which is averaged out of the structure, is left out of these runs too. It lowers the calculated order, so the model can understate that order's stability and its ordering temperature.", "The model leaves out anisotropy, which can hold a collinear order against a small gain.", "The Curie–Weiss temperature is much rougher than an ordering temperature, and can have the wrong sign where couplings compete.", "A coupling's neighbours are the number of such pairs that an atom of its first site has, on average.", "With the same couplings, quantum spins S would have mean-field and Curie–Weiss temperatures (S + 1)/S times as large as these classical ones.", "With a U the couplings and magnons may still be too strong. Classical spins order too low, which can hide that in the temperature.", "The remaining notes are on the crystal's structure and ground state.", "In our tests on oxides, the gap in r²SCAN with a U missed measured ones by 0.5 eV on average, and was about as often too wide as too narrow.", "r²SCAN+U can choose the wrong magnetic order, or give one to a crystal that really has none."], "caution": "Some of these results are doubtful; see the notes after them.", "structure": {"cell": {"a": 5.497, "c": 26.894}, "sites": [["Sr", "3a", 0, 0, 0], ["Sr", "6c", 0, 0, 0.2489], ["La", "3b", 0, 0, 0.5], ["Mn", "6c", 0, 0, 0.1254], ["Ti", "6c", 0, 0, 0.3753], ["O", "9d", 0.5, 0, 0.5], ["O", "9e", 0.5, 0, 0], ["O", "18h", 0.1646, 0.8354, 0.5817]], "relaxed_in": "r²SCAN+U (U = 1.7 eV on Mn and 1.4 eV on Ti)", "starting_structure": "a calculated one from the Alexandria database"}, "values": {"neel_temperature_K": null, "mean_field_temperature_K": null, "curie_weiss_temperature_K": 542, "model_keeps_the_order": false, "magnon_bandwidth_meV": null, "mean_spins_with_what_they_induce_μB": {"Mn": 3.5}, "chief_couplings": [{"pair": "Mn–Mn", "distance_Å": 3.87, "neighbours": 3, "spins": "67% opposed", "J_meV": 85.5}, {"pair": "Mn–Mn", "distance_Å": 5.5, "neighbours": 6, "spins": "67% opposed", "J_meV": -30.6}, {"pair": "Mn–Mn", "distance_Å": 6.72, "neighbours": 3, "spins": "parallel", "J_meV": 22.4}]}, "ground_state": {"method": "r²SCAN+U", "program": "dft", "energy_above_hull_meV_per_atom": 16, "magnetic_order": "antiferromagnetic"}, "notes_on_the_results": {"notes": ["They are fitted to E = −Σ J e·e over pairs of unit vectors, so a positive J favours parallel spins. There are 4 couplings, out to 6.7 Å, which take in those of longer bonds. Of the couplings, 1 is too small to tell from none, and taken as none. The fit misses the energies by 6.9 meV per spin, where those energies span 340 meV per spin. So large a misfit could hide weak couplings that matter, so the results are rough. One of the orders lies 56 meV per spin below the calculated order.", "All of one atom's couplings add up to: Mn +43.1 meV. In such a sum each counts as positive where it favours this order. In the model, parallel spins lie 48 meV per spin below this order, with the structure held.", "Cooled in UppASD, the model ends in a spiral or canted state, 50 meV per spin below this order. That gain is 69.7% of the cooled state's energy. In that state the Mn–Mn pairs at 3.87 Å that are opposed in this order have a mean cosine of +0.75, and the Mn–Mn pairs at 5.50 Å that are opposed in this order have a mean cosine of +0.75.", "In a classical Monte Carlo (UppASD) the cooled state orders at 22 K, against 550 K in mean field. Since that state isn't the collinear order that was calculated, neither of its temperatures is given as a value. In one direction its order has next to no stiffness, since its layers or chains are hardly coupled or since couplings cancel, and a lone layer or chain of such spins never quite orders. So the Monte Carlo's figure is only an estimate: the temperature at which the order spreads across the finite sample that was simulated, or across one of its layers. Whether and where the real crystal orders would depend on its anisotropy and on quantum fluctuations, which are left out.", "The remaining notes are on the crystal's structure and ground state.", "Another structure of this formula, one from the Materials Project in space group P1, lies 5 meV per atom below the crystal.", "In its magnetic order, a distortion strains the crystal by up to 1.5% and shifts atoms by up to 0.10 Å, which is averaged out in the structure that is given."]}, "run_times": {"this_property": ["r²SCAN+U single point, 6 runs (40 atoms, 24 k-points, spin-polarised): 16 to 24 s each on 16 vCPUs (AMD EPYC), summing to 2.2 min.", "r²SCAN+U single point, 3 runs (spin-polarised): from 17 s (20 atoms, 49 k-points) to 35 s (40 atoms, 25 k-points) on 4 vCPUs (AMD EPYC), summing to 78 s.", "r²SCAN+U single point, 2 runs (spin-polarised): 45 s (20 atoms, 49 k-points) and 72 s (40 atoms, 25 k-points) on 4 vCPUs (AMD EPYC).", "UppASD, classical Heisenberg Monte Carlo temperature scan with the model's ground state (4 spins and 24 couplings per cell, supercells of some thousands of spins): 48 s on 16 vCPUs (AMD EPYC).", "Together these used 60 vCPU-minutes."]}}